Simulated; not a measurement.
{"formula": "Hf3Zr3MnBi2", "space_group": "P-62m", "property": "Bader charges", "method": {"name": "r²SCAN, with Bader's analysis of the density", "program": "our DFT code", "known_error": "In our tests on over 100 crystals, our DFT code's and VASP's mean charges of an element differed by 0.01 e in the median, and by about 0.3 e at most, in perchlorates, where our DFT code's match a calculation with all the electrons."}, "notes": ["A Bader charge is not an oxidation state: in a salt it's usually smaller, and in an alloy it also counts how the atoms share the space.", "Our own script averages the atoms' charges, and gives any maximum of the density on a bond between two like atoms of a non-metal or metalloid to those atoms.", "Electrons between the atoms, as in an electride, count as an atom's unless the density has a maximum there.", "The values leave out spin–orbit coupling.", "The remaining notes are on the crystal's structure and ground state.", "r²SCAN can give a metal moments that are too large, or that the real one lacks, and can choose the wrong order."], "caution": "The crystal's structure or ground state is in some doubt; see the notes after the results.", "values": {"mean_charges_e": {"Hf": 0.78, "Zr": 0.94, "Mn": -1.79, "Bi": -1.67}, "mean_basin_volumes_Å3": {"Hf": 20.2, "Zr": 17.8, "Mn": 21.8, "Bi": 32.0}}, "structure": {"cell": {"a": 7.853, "c": 3.741}, "sites": [["Hf", "3f", 0.3869, 0, 0], ["Zr", "3g", 0.7592, 0, 0.5], ["Mn", "1a", 0, 0, 0], ["Bi", "2d", "1/3", "2/3", 0.5]], "relaxed_in": "r²SCAN", "starting_structure": "a calculated one from the Open Quantum Materials Database"}, "ground_state": {"method": "r²SCAN", "program": "our DFT code", "energy_above_hull_meV_per_atom": 88, "magnetic_order": "antiferromagnetic"}, "notes_on_the_results": {"notes": ["The remaining notes are on the crystal's structure and ground state.", "The crystal lies 88 meV per atom above another structure of this formula, one from OQMD in space group P-62m too but with its atoms arranged differently.", "In its magnetic order, a distortion shifts atoms by up to 0.01 Å, which is averaged out in the structure that is given."]}, "run_times": {"this_property": ["Our DFT code, r²SCAN single point with Bader charges (18 atoms, 312 k-points, spin-polarised): 2.5 min on 16 vCPUs (Intel Xeon)."]}}